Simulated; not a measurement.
{"property": "migration barrier of a dopant or an impurity", "host": "ZrN", "host_structure": "rock-salt", "guest": "Co", "defect": "Co on a site of Zr, paired with a vacancy of Zr", "definition": "The highest point of the lowest path that was found on which the guest can travel without end in at least one direction, counted from the defect's lowest form (a form is a relaxed local minimum). As for diffusion in equilibrium, the path needn't pass through that form, though a guest that starts there has to get out of it first. Only paths on which the vacancy stays within 4.6 Å of the guest's site count, so the path has any way that the vacancy needs round the guest as well as their exchange. At most one host atom may be on a site of another element, and it has to stay near the guest. It leaves out the energy to form the vacancy.", "method": "Plane-wave PAW DFT in our DFT code, on the host's r²SCAN lattice, with the supercell fixed and all atoms free. Forms were relaxed from many starts and joined by climbing-image elastic bands, in r²SCAN at 420 eV, in 128 sites with 2×2×2 k-points. In all it took 23 relaxations and 23 bands in r²SCAN. r²SCAN's barrier is from single points on the deciding structures, at 520 eV with 4×4×4 k-points. The moments were free, from one start in which none was reversed. There is no zero-point, thermal, spin–orbit or added dispersion term.", "known_errors": "r²SCAN missed 10 measured activation energies of solutes in Cu and Al by 0.23 eV on average (at worst 0.56 too low). No other host was checked. The search can miss a lower form or path. A second one, with other random starts and twice the effort, moved 3 of 97 barriers by over 0.1 eV. VASP, on the same structures, came within 0.02 eV of 18 r²SCAN barriers of closed-shell defects in hosts with a gap, on average, and 0.11 at worst.", "doubts": ["Some of these results are doubtful; see the notes after them."], "migration_barrier_eV": {"r2SCAN": 3.1}, "r2SCAN_barrier_is_for_travel": "in all three dimensions", "directions": {"about": "These are r²SCAN's as relaxed, and those by extent count from form A. Directions and planes are in the conventional cell, and stand for their equivalents, which together may span more dimensions than one path does. All but the lowest had a lighter search, and so are upper bounds.", "r2SCAN_barriers_by_extent_of_travel_eV": {"in all three dimensions": 3.09}}, "path": {"about": "Structures and energies here are r²SCAN's as relaxed, before the final single points, and energies count from form A. A letter stands for all of a form's copies by symmetry, and a hop may be taken either way. Up to five of the lowest forms are listed, with those on the path. Other atoms than those named may lie well off their sites.", "forms": {"A": {"r2SCAN_energy_eV": 0.0, "is": "Co on a site of Zr, with a site of Zr empty 4.6 Å from its own. Nearest to the guest are 6 N at 2.22 to 2.35 Å."}, "B": {"r2SCAN_energy_eV": 0.35, "is": "Co on a site of Zr, with a site of Zr empty 3.2 Å from its own. Nearest to the guest are 6 N at 2.20 to 2.52 Å."}, "C": {"r2SCAN_energy_eV": 2.93, "is": "Co 0.8 Å from a site of Zr, with a site of Zr empty 3.2 Å from its own. Nearest to the guest are 3 N at 1.99 to 2.00 Å."}, "D": {"r2SCAN_energy_eV": 5.29, "is": "Co 0.9 Å from a site of N, with a site of Zr empty 2.3 Å from its own, and a host atom on another element's site. Nearest to the guest are 1 N at 1.89 Å."}}, "hops": [{"hop": 1, "between": ["B", "C"], "largest_moves": "Zr by 1.7 Å and Co by 1.0 Å", "r2SCAN_energies_along_it_eV": [0.35, 0.53, 1.31, 2.56, 3.09, 3.0, 2.93], "is_the_highest": true}, {"hop": 2, "between": ["B", "B"], "largest_moves": "Co by 2.7 Å", "r2SCAN_energies_along_it_eV": [0.35, 0.49, 0.64, 0.81, 0.68, 0.62, 0.43, 0.36]}], "a_sequence_of_hops_that_repeats": [1, 1, 2], "at_the_highest_saddle": "Nearest to the guest are 3 N at 2.05 to 2.14 Å and 1 N at 2.43 Å.", "r2SCAN_top_of_the_lowest_path_found_that_passes_through_A_as_relaxed_eV": 4.67}, "r2SCAN_as_relaxed_by_sites_in_the_supercell_eV": {"128": 3.09}, "structures": {"about": "The cells are the host's r²SCAN ones. The atoms are those within 4.5 Å of the guest, in Å from it, as r²SCAN relaxed them. The saddle needn't lie beside the lowest form.", "space_group": "Fm-3m (225)", "conventional_cell_ang": [[4.586, 0.0, 0.0], [0.0, 4.586, 0.0], [0.0, 0.0, 4.586]], "supercell_ang": [[0.0, 9.172, 9.172], [9.172, 0.0, 9.172], [9.172, 9.172, 0.0]], "lowest_form": ["Co 0.00 0.00 0.00", "N 0.01 0.00 2.22", "N 0.01 0.01 -2.31", "N -2.33 0.00 0.01", "N 0.01 -2.34 0.01", "N 0.01 2.34 0.01", "N 2.35 0.01 0.01", "Zr -2.24 0.00 -2.25", "Zr 0.01 -2.25 -2.25", "Zr 0.01 2.26 -2.24", "Zr -2.25 -2.26 0.01", "Zr 2.27 0.00 -2.24", "Zr -2.19 0.00 2.32", "Zr -2.25 2.26 0.01", "Zr 0.01 -2.20 2.32", "Zr 2.27 -2.25 0.01", "Zr 0.01 2.21 2.31", "Zr 2.21 0.00 2.31", "Zr 2.27 2.26 0.01", "N -2.28 -2.29 -2.27", "N -2.28 2.30 -2.28", "N -2.28 -2.28 2.30", "N 2.30 -2.29 -2.28", "N -2.28 2.29 2.30", "N 2.30 2.30 -2.28", "N 2.30 -2.28 2.30", "N 2.30 2.29 2.30"], "highest_saddle": ["Co 0.00 0.00 0.00", "N -2.01 0.21 0.34", "N 0.38 0.20 -2.02", "N 0.37 -2.08 0.32", "N 0.40 2.35 0.46", "N 0.30 0.25 2.66", "Zr 2.02 0.92 1.63", "Zr -1.94 0.21 -1.98", "Zr -1.92 -2.07 0.32", "Zr 0.36 -2.07 -1.95", "N 2.88 0.00 0.10", "Zr 0.43 2.45 -1.84", "Zr -1.92 2.47 0.35", "Zr -1.95 0.20 2.62", "Zr 0.40 -2.04 2.58", "Zr 2.66 0.24 -2.00", "Zr 2.65 -2.13 0.32", "N -1.95 -2.08 -1.97", "N -1.90 2.48 -1.95", "Zr 0.21 2.66 2.72", "N -1.92 -2.07 2.61", "N 2.66 -2.09 -1.98", "N -1.99 2.50 2.63", "N 2.66 2.49 -2.05", "N 2.65 -2.10 2.60", "Zr -4.27 0.21 0.32", "Zr 0.36 0.23 -4.30", "Zr 0.36 -4.41 0.33"]}, "notes_on_the_results": {"doubts": ["The lowest form has the vacancy as far from the guest as the definition allows, so they may repel, and be kept together only by the definition. r²SCAN's barrier counts from a separation of 4.6 Å, and leaves out any work to bring the vacancy there."]}, "warnings_in_any_run_including_those_set_aside": {"cutoff_below_recommended": "The cutoff of 420 eV is below the recommended 500 eV.", "neb_electronic_states": "The barrier may be based on energies from two different electronic states.", "neb_end_point": "The last end point is at least 2.539 eV higher than another geometry on the same side of the energy maximum, so the barrier from this end point is underestimated.", "changed_spin": "The magnetic moment of an atom or the cell changed by 1.0 Bohr magnetons between two SCF runs.", "lost_moment": "An atom or the cell lost its initial magnetic moment.", "changed_orbitals": "An atom's p, d or f electrons moved to other orbitals or atoms between two SCF runs."}, "run_times": ["a stretch of the search, which is many r²SCAN relaxations and elastic bands, in our DFT code, 5 runs (127 atoms): 2,258 to 7,356 s each on 32 vCPUs (AMD EPYC).", "r²SCAN single point, at the higher cutoff and on the finer mesh, in our DFT code, 2 runs (127 atoms): 644 to 929 s each on 16 vCPUs (AMD EPYC).", "r²SCAN single point, at the higher cutoff and on the finer mesh, in our DFT code (127 atoms): 458 s on 32 vCPUs (AMD EPYC)."]}